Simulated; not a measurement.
{"series": "Pd on Zr's site in different crystals", "what_changes": "the host, in order of its band gap", "about": "These values are gathered from the members' own records, and the series may have further members that aren't given here. A pair of members is compared in the methods that have both. The methods disagree on it if two put it in opposite orders, each by more than any stated margin, and it's otherwise too close to tell if one is within that margin. Signs are counted likewise. A percentage is null where the mean size is within the margin. Agreement between methods doesn't show that they're right.", "quantities": [{"quantity": "the acceptor level, at which it turns negative, in eV above the valence-band top", "methods_and_checks": ["Each member is one guest atom in a supercell at one k-point, corrected for the cell's size, and usually by a larger cell in r²SCAN, which in narrow gaps has four. With VASP its structures were searched for in PBEsol and relaxed in r²SCAN, with rVV10 where that is named. The hybrids HSE06 and DD-RSH-CAM, in our DFT code, start mainly from those and from each other's, and r²SCAN's levels are set against HSE06's band edges, so the three aren't independent. Spin–orbit coupling is left out. Where an element has several sites, members may be on different ones. A value that isn't settled is left out, and the members' own records have further doubts. On 104 measured levels r²SCAN was 14% of the gap off on average, which passed our mark. It missed on 3d metals on a site and in Ge. On 105 measured levels HSE06 was 13% of the gap off on average, which passed our mark. It missed on 3d metals on a site, on interstitials and in Ge. On 98 measured levels DD-RSH-CAM was 16% of the gap off on average, which passed our mark. It missed on 3d metals on a site, on interstitials, in Ge, on single acceptors, on interstitial hydrogen and on 3d metals. The tests of the method as it's run here weren't blind: the calculation, and our rules for which values count, were refined after results on those cases had been seen, though nothing was fitted to them. In earlier blind tests against measurement, all three passed our mark on hydrogen and missed it on single donors, and r²SCAN passed it on 3d metals and missed it on single acceptors. A level in the gap is never negative, so the tally of signs says nothing here."], "members": [{"member": "Pb2ZrTiO6 (R3m)", "note": "It is (0/−2) in r²SCAN and DD-RSH-CAM. It isn't settled in HSE06.", "r²SCAN": 1.8, "DD-RSH-CAM": 1.44}, {"member": "ZrO2 (P2_1/c)", "note": "It was also given starting structures that our other runs suggested, which other members may have lacked.", "r²SCAN": 2.48, "HSE06": 2.26, "DD-RSH-CAM": 2.56}, {"member": "HfZrO4 (Cmmm)", "r²SCAN": 2.41, "HSE06": 2.28, "DD-RSH-CAM": 2.66}, {"member": "HfZrO4 (P-1)", "r²SCAN": 2.46, "HSE06": 2.29, "DD-RSH-CAM": 2.63}, {"member": "ZrO2 (Pca2_1)", "r²SCAN": 2.14, "HSE06": 2.0, "DD-RSH-CAM": 2.39}, {"member": "HfZrO4 (P2_1)", "r²SCAN": 2.12, "HSE06": 1.97, "DD-RSH-CAM": 2.37}, {"member": "ZrO2 (P4_2/nmc)", "note": "It is (0/−2) in r²SCAN and HSE06.", "r²SCAN": 2.76, "HSE06": 2.49, "DD-RSH-CAM": 2.83}, {"member": "ZrSiO4 (I4_1/amd)", "r²SCAN": 2.03, "HSE06": 1.76, "DD-RSH-CAM": 2.31}], "agreement": {"margin": 0.05, "all methods": {"on_each_member's_sign": {"agree": 8, "disagree": 0}, "on_each_pair's_order": {"agree": 24, "disagree": 1, "too_close_to_tell": 3}}, "DD-RSH-CAM against r²SCAN": {"on_each_member's_sign": {"agree": 8, "disagree": 0}, "on_each_pair's_order": {"agree": 24, "disagree": 1, "too_close_to_tell": 3}, "mean_difference": 0.124, "mean_absolute_difference_as_percent_of_the_mean_size": 9.4, "mean_absolute_difference_in_changes_between_members_as_percent_of_their_mean_size": 58.2}, "HSE06 against r²SCAN": {"on_each_member's_sign": {"agree": 7, "disagree": 0}, "on_each_pair's_order": {"agree": 17, "disagree": 0, "too_close_to_tell": 4}, "mean_difference": -0.193, "mean_absolute_difference_as_percent_of_the_mean_size": 8.2, "mean_absolute_difference_in_changes_between_members_as_percent_of_their_mean_size": 23.2}}}, {"quantity": "formation energy from the elements at 0 K, with the Fermi level in mid-gap, in eV", "methods_and_checks": ["The guest comes from its element at 0 K, and any atom that it replaces returns to its own, so no compound limits their chemical potentials. The Fermi level is in the middle of HSE06's gap, and each method has its own lowest charge there. The elements have r²SCAN's structures and magnetic orders in each method, but for weak moments and moves worth under 0.05 eV, and any change that r²SCAN found in a larger supercell is added in each. Unless it's noted otherwise, the r²SCAN and rev-vdW-DF2 values are VASP's, shifted by our DFT code's difference from it on single points in r²SCAN. The HSE06 value comes from the same code and supercells as its levels, with no dispersion forces. The rev-vdW-DF2 value comes from single points in VASP on r²SCAN's structures and spins, at each charge within 0.5 eV of the lowest in r²SCAN. HSE06's and rev-vdW-DF2's formation energies haven't been checked against measurements."], "members": [{"member": "Pb2ZrTiO6 (R3m)", "r²SCAN": 9.49, "rev-vdW-DF2": 9.29}, {"member": "ZrO2 (P2_1/c)", "note": "HSE06's value rests on elemental Pd and Zr, and a hybrid is poorly suited to a metal with partly filled d bands. It was also given starting structures that our other runs suggested, which other members may have lacked.", "r²SCAN": 10.73, "HSE06": 10.46, "rev-vdW-DF2": 10.19}, {"member": "HfZrO4 (Cmmm)", "note": "The charge in mid-gap is −2 in r²SCAN, −2 in HSE06, −1 in rev-vdW-DF2. HSE06's value rests on elemental Pd and Zr, and a hybrid is poorly suited to a metal with partly filled d bands.", "r²SCAN": 10.1, "HSE06": 9.86, "rev-vdW-DF2": 9.79}, {"member": "HfZrO4 (P-1)", "note": "HSE06's value rests on elemental Pd and Zr, and a hybrid is poorly suited to a metal with partly filled d bands.", "r²SCAN": 10.63, "HSE06": 10.4, "rev-vdW-DF2": 10.18}, {"member": "ZrO2 (Pca2_1)", "note": "The charge in mid-gap is −1 in r²SCAN, −2 in HSE06, −2 in rev-vdW-DF2. HSE06's value rests on elemental Pd and Zr, and a hybrid is poorly suited to a metal with partly filled d bands.", "r²SCAN": 10.34, "HSE06": 10.24, "rev-vdW-DF2": 9.78}, {"member": "HfZrO4 (P2_1)", "note": "HSE06's value rests on elemental Pd and Zr, and a hybrid is poorly suited to a metal with partly filled d bands.", "r²SCAN": 10.24, "HSE06": 10.1, "rev-vdW-DF2": 9.73}, {"member": "ZrO2 (P4_2/nmc)", "note": "HSE06's value rests on elemental Pd and Zr, and a hybrid is poorly suited to a metal with partly filled d bands.", "r²SCAN": 10.99, "HSE06": 10.6, "rev-vdW-DF2": 10.47}, {"member": "ZrSiO4 (I4_1/amd)", "note": "The charge in mid-gap is −2 in r²SCAN, −1 in rev-vdW-DF2.", "r²SCAN": 11.91, "rev-vdW-DF2": 11.66}], "agreement": {"margin": 0.1, "all methods": {"on_each_member's_sign": {"agree": 8, "disagree": 0}, "on_each_pair's_order": {"agree": 24, "disagree": 0, "too_close_to_tell": 4}}, "rev-vdW-DF2 against r²SCAN": {"on_each_member's_sign": {"agree": 8, "disagree": 0}, "on_each_pair's_order": {"agree": 24, "disagree": 0, "too_close_to_tell": 4}, "mean_difference": -0.418, "mean_absolute_difference_as_percent_of_the_mean_size": 4.0, "mean_absolute_difference_in_changes_between_members_as_percent_of_their_mean_size": 20.1}, "HSE06 against r²SCAN": {"on_each_member's_sign": {"agree": 6, "disagree": 0}, "on_each_pair's_order": {"agree": 13, "disagree": 0, "too_close_to_tell": 2}, "mean_difference": -0.228, "mean_absolute_difference_as_percent_of_the_mean_size": 2.2, "mean_absolute_difference_in_changes_between_members_as_percent_of_their_mean_size": 29.8}}}, {"quantity": "the donor level, at which it stops being positive, in eV below the conduction-band bottom", "methods_and_checks": ["Each member is one guest atom in a supercell at one k-point, corrected for the cell's size, and usually by a larger cell in r²SCAN, which in narrow gaps has four. With VASP its structures were searched for in PBEsol and relaxed in r²SCAN, with rVV10 where that is named. The hybrids HSE06 and DD-RSH-CAM, in our DFT code, start mainly from those and from each other's, and r²SCAN's levels are set against HSE06's band edges, so the three aren't independent. Spin–orbit coupling is left out. Where an element has several sites, members may be on different ones. A value that isn't settled is left out, and the members' own records have further doubts. On 104 measured levels r²SCAN was 14% of the gap off on average, which passed our mark. It missed on 3d metals on a site and in Ge. On 105 measured levels HSE06 was 13% of the gap off on average, which passed our mark. It missed on 3d metals on a site, on interstitials and in Ge. On 98 measured levels DD-RSH-CAM was 16% of the gap off on average, which passed our mark. It missed on 3d metals on a site, on interstitials, in Ge, on single acceptors, on interstitial hydrogen and on 3d metals. The tests of the method as it's run here weren't blind: the calculation, and our rules for which values count, were refined after results on those cases had been seen, though nothing was fitted to them. In earlier blind tests against measurement, all three passed our mark on hydrogen and missed it on single donors, and r²SCAN passed it on 3d metals and missed it on single acceptors. A level in the gap is never negative, so the tally of signs says nothing here."], "members": [{"member": "ZrO2 (P2_1/c)", "note": "None is counted, though there may be one, in each method. It was also given starting structures that our other runs suggested, which other members may have lacked."}, {"member": "HfZrO4 (Cmmm)", "note": "None is counted, though there may be one, in each method."}, {"member": "HfZrO4 (P-1)", "note": "None is counted, though there may be one, in each method."}, {"member": "ZrO2 (Pca2_1)", "r²SCAN": 4.58, "HSE06": 4.65, "DD-RSH-CAM": 4.75}, {"member": "HfZrO4 (P2_1)", "note": "It is (+2/0) in each method.", "r²SCAN": 4.85, "HSE06": 4.72, "DD-RSH-CAM": 5.02}, {"member": "ZrO2 (P4_2/nmc)", "note": "It is (+2/0) in each method.", "r²SCAN": 4.05, "HSE06": 3.93, "DD-RSH-CAM": 4.25}, {"member": "ZrSiO4 (I4_1/amd)", "note": "None is counted, though there may be one, in r²SCAN. It isn't settled in HSE06 and DD-RSH-CAM."}], "agreement": {"margin": 0.05, "all methods": {"on_each_member's_sign": {"agree": 3, "disagree": 0}, "on_each_pair's_order": {"agree": 3, "disagree": 0}}, "HSE06 against r²SCAN": {"on_each_member's_sign": {"agree": 3, "disagree": 0}, "on_each_pair's_order": {"agree": 3, "disagree": 0}, "mean_difference": -0.06, "mean_absolute_difference_as_percent_of_the_mean_size": 2.4, "mean_absolute_difference_in_changes_between_members_as_percent_of_their_mean_size": 25.0}, "DD-RSH-CAM against r²SCAN": {"on_each_member's_sign": {"agree": 3, "disagree": 0}, "on_each_pair's_order": {"agree": 3, "disagree": 0}, "mean_difference": 0.18, "mean_absolute_difference_as_percent_of_the_mean_size": 4.0, "mean_absolute_difference_in_changes_between_members_as_percent_of_their_mean_size": 3.8}}}]}